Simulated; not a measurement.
{"title": "Co-reactant's ligand exchange, on β-Si₃N₄(0001) with 6.0 NH₂ and 6.0 NH per nm²: first AlCl₃ monomer binds at N–H and loses Cl as HCl; and in this step NH₃ replaces the grafted group's Cl with NH₂, releasing HCl", "sort": "co-reactant's ligand exchange", "process": "Steps of this sort occur in a co-reactant's half-cycle of atomic layer deposition. These molecules and this surface are one of many combinations that were calculated for comparison, and need not be a working process.", "equation": "N–AlCl₂* + NH₃ → N–AlCl(NH₂)* + HCl", "notation": "A star marks what is bound to the surface. The atoms before a grafted atom count the surface's hydrogens that its ligands have taken, and it may be bonded to more.", "surface": "β-Si₃N₄(0001) with 6.0 NH₂ and 6.0 NH per nm², carrying the product of N–H* + AlCl₃ → N–AlCl₂* + HCl. Its Al atom is bonded to one N and two NH₂ of the face's own", "molecules": ["AlCl₃, aluminium trichloride", "NH₃, ammonia", "HCl, hydrogen chloride"], "series": [{"series": "on several surfaces: first AlCl₃ monomer binds at X–H and loses Cl as HCl; and in this step NH₃ replaces the grafted group's Cl with NH₂, releasing HCl", "what_changes": "the surface", "here": "β-Si₃N₄(0001) with 6.0 NH₂ and 6.0 NH per nm²"}, {"series": "on β-Si₃N₄(0001) with 6.0 NH₂ and 6.0 NH per nm²: first MCl₃ binds at N–H and loses Cl as HCl; and in this step NH₃ replaces the grafted group's Cl with NH₂, releasing HCl", "what_changes": "the central atom M", "here": "Al"}, {"series": "on β-Si₃N₄(0001) with 6.0 NH₂ and 6.0 NH per nm²: first AlL₃ binds at N–H and loses L as HL; and in this step NH₃ replaces the grafted group's L with NH₂, releasing HL", "what_changes": "the ligand L", "here": "Cl"}, {"series": "on β-Si₃N₄(0001) with 6.0 NH₂ and 6.0 NH per nm²: first AlCl₃ monomer binds at N–H and loses Cl as HCl; and in this step HY replaces the grafted group's Cl with Y, releasing HCl", "what_changes": "the molecule HY", "here": "NH₃"}, {"series": "on β-Si₃N₄(0001) with 6.0 NH₂ and 6.0 NH per nm²: first AlCl₃ monomer binds at N–H and loses Cl as HCl; and in this step NH₃ replaces the grafted group's Cl with NH₂, releasing HCl, with or without a helper, whose own adsorption counts in energies from the gas", "what_changes": "the helping molecule", "here": "none"}, {"series": "on β-Si₃N₄(0001) with 6.0 NH₂ and 6.0 NH per nm²: NH₃ replaces one Cl of grafted AlCl₃ monomer after another", "what_changes": "the number of ligands already replaced", "here": 0}], "method": {"slab": "The slab was cut from the bulk crystal, with five atomic planes. Its lowest layers are held at the bulk's places, and their cut bonds are capped with H. Its top was annealed with the learned potential PET-MAD-S 1.6, and r²SCAN+rVV10 then chose among several forms. The cell has r²SCAN+rVV10's own lattice constants. The crystal's own narrow channels run straight through the slab, to its held back. For this record DFT relaxed all but the 60 held atoms of the slab's 161 (AlSi₄₅N₆₉H₄₄Cl₂), in a periodic cell of 13.16 by 13.16 Å at 120° (1.50 nm²) that is 25 Å high.", "dft": "Plane-wave PAW DFT in our DFT code, with a cutoff of 510 eV (around which the plane waves fade out), the Γ point alone, Gaussian smearing of 0.01 eV and a dipole correction. Each gas is one molecule in a box, at the same cutoff. Structures were converged on r²SCAN+rVV10's own forces, to 0.03 eV/Å unless a doubt says otherwise, by our optimiser, in which a learned potential only chooses the next point. Each energy is then a single point with a search for lower electronic states, magnetic ones included. The values in HSE06-D3(BJ), rev-vdW-DF2, RPBE and ωB97M-V are such single points on r²SCAN+rVV10's structures, and not those methods' own minima or saddles. RPBE has no dispersion term, so can put a state that dispersion binds, as it does a large adsorbed molecule, far too high.", "search": "Paths were searched with the potential PET-MAD (PET-MAD-S 1.6, learned from r²SCAN without spin), with D3(BJ) added. From 8 choices of reacting atoms it relaxed 256 poses with the bonds half made, tried to climb from 33 of them to saddles, and drove the bonds from 20 other starts, and found 17 paths, repeats included. The choices were of these sorts: at the grafted Al, with the molecule's hydrogen going straight to the Cl; at the grafted Al, with the proton brought to an NH₂ bonded to one Si; at the grafted Al, with the proton brought to an NH bonded to two Si. A second learned potential made 150 further searches for saddles and relaxed 200 poses of the adsorbed gas. The path that is given began as the second potential's proposal. 7 of the lowest paths were then tried in DFT. The record gives one that runs downhill from the gas if there is one, and otherwise the lowest, preferring those without side reactions. Each saddle has a negative curvature in DFT, and was followed down on both sides. A lower path, or another reaction altogether, may exist. Any barrier between the gas and the path's start wasn't searched for in DFT.", "zero_point_terms": "They are harmonic, from the vibrations of 18 atoms at and around the reacting bonds, with all the others held. Each is for r²SCAN+rVV10's own states, and needn't suit a method whose value is between others.", "warnings": "The optimiser's points go through the program's interface for dynamics, which can warn of a trajectory's energy whenever the search jumps to an unrelated structure. A real change of electronic state at a given structure shows against its single point, and is then listed as a doubt."}, "known_errors": ["This sort of step missed our check against measurements. Against 4 measured apparent activation energies, of silanes with silica's OH and of water with Al–CH₃, with zero-point terms added, r²SCAN+rVV10 was off by 0.27 eV on average (31% of their mean size), and too low in 2. On the same structures the error was 0.26 eV (30%) in HSE06-D3(BJ), 0.28 eV (33%) in rev-vdW-DF2, 0.48 eV (56%) in RPBE. Of 5 differences over 0.3 eV between those cases, r²SCAN+rVV10 had the right sign in 3, and was off by 0.45 eV (55%) on average. One reference was measured in supercritical CO₂, and one is our slope through two measured rates. No barrier of a metal precursor, or on a nitride, was checked. As a rough test of energies, one molecule's ligand exchanges in r²SCAN+rVV10 released this share of a whole cycle's measured heat, which includes the film's condensation: 72% for Al₂O₃.", "In 97 random steps of this kind, searched with one potential, a second search with twice the tries found a path more than 0.1 eV lower, or one with no barrier, in 16, where barriers averaged 0.9 eV. Three slower ones hadn't ended, and neither search can find a mechanism that wasn't among its routes.", "On our structures, mostly of non-metals, VASP's single points repeated 133 of r²SCAN+rVV10's barriers to 0.008 eV on average (1% of their mean size), and 159 reaction energies to 0.012 eV (1%). A finer k-mesh moved such values by under 0.01 eV on average (under 1%), and by 0.17 eV at most.", "Energies are electronic ones, extrapolated to no smearing, with no zero-point, thermal or entropy terms and no spin–orbit coupling. They hold for this slab and coverage, and the slab's size wasn't varied for this case."], "reacting_bonds": {"site_and_mechanism": "at the grafted Al, with the proton brought to an NH₂ bonded to one Si", "bonds_to_form": ["Al159–N162"], "bonds_to_break": ["N162–H163", "Al159–Cl160"], "pairs_that_the_search_drew_together": ["H163–Cl160", "H163–N142"]}, "outcome": "Three saddles were found on the path. The path's largest rise is from intermediate 3 to the products apart.", "values": [{"quantity": "barrier", "definition": "The energy of saddle 3 less that of intermediate 3. It's the path's largest rise from a minimum to a later saddle. In RPBE, another of the path's saddles or minima gives a larger value, which is the one given.", "eV": {"r²SCAN+rVV10": 0.81, "HSE06-D3(BJ)": 0.81, "rev-vdW-DF2": 0.8, "RPBE": 0.99, "ωB97M-V": 0.8}, "agreement": "The slab's 4 methods with dispersion span 0.01 eV, or 1% of r²SCAN+rVV10's value.", "zero_point_term_to_add_eV": {"r²SCAN+rVV10": -0.01}}, {"quantity": "saddle's energy from the gas", "definition": "The energy of saddle 1 less that of the reactants apart. It's negative where the saddle lies below the gas's level.", "eV": {"r²SCAN+rVV10": 0.33, "HSE06-D3(BJ)": 0.35, "rev-vdW-DF2": 0.39, "RPBE": 0.83, "ωB97M-V": 0.35}, "agreement": "The slab's 4 methods with dispersion agree on the sign, and span 0.06 eV, or 18% of r²SCAN+rVV10's value. RPBE, without dispersion, has the same sign as r²SCAN+rVV10.", "zero_point_term_to_add_eV": {"r²SCAN+rVV10": 0.07}}, {"quantity": "reverse barrier, out of an earlier well", "definition": "The energy of saddle 1 less that of intermediate 3. It's the largest such rise on the way back from the path's end. Intermediate 3 comes before the step's own change is complete, and from the path's end back to it the largest rise is only 0.42 eV in r²SCAN+rVV10.", "eV": {"r²SCAN+rVV10": 0.86, "HSE06-D3(BJ)": 0.86, "rev-vdW-DF2": 0.88, "RPBE": 0.92, "ωB97M-V": 0.8}, "agreement": "The slab's 4 methods with dispersion span 0.08 eV, or 9% of r²SCAN+rVV10's value.", "zero_point_term_to_add_eV": {"r²SCAN+rVV10": -0.03}}, {"quantity": "largest rise", "definition": "Each method's own largest rise from one state to a later one, between the reactants and the products, among the states that it calculated. In r²SCAN+rVV10 it's from intermediate 3 to the products apart.", "eV": {"r²SCAN+rVV10": 1.8, "HSE06-D3(BJ)": 1.8, "rev-vdW-DF2": 1.68, "RPBE": 1.37, "ωB97M-V": 1.72}, "agreement": "The slab's 4 methods with dispersion span 0.12 eV, or 7% of r²SCAN+rVV10's value.", "zero_point_term_to_add_eV": {"r²SCAN+rVV10": -0.22}}, {"quantity": "adsorption energy", "definition": "The energy of the adsorbed complex less that of the reactants apart. It's negative where the gas binds, before it reacts. Only places near the reacting sites were searched.", "eV": {"r²SCAN+rVV10": -0.44, "HSE06-D3(BJ)": -0.43, "rev-vdW-DF2": -0.41, "RPBE": -0.16, "ωB97M-V": -0.43}, "agreement": "The slab's 4 methods with dispersion agree on the sign, and span 0.03 eV, or 7% of r²SCAN+rVV10's value. RPBE, without dispersion, has the same sign as r²SCAN+rVV10.", "zero_point_term_to_add_eV": {"r²SCAN+rVV10": 0.07}}, {"quantity": "reaction energy", "definition": "The energy of the products apart less that of the reactants apart. It's negative where the step releases energy. The surface after was relaxed from this path's end, and may not be in its lowest form.", "eV": {"r²SCAN+rVV10": 1.26, "HSE06-D3(BJ)": 1.28, "rev-vdW-DF2": 1.19, "RPBE": 1.21, "ωB97M-V": 1.27}, "agreement": "The slab's 4 methods with dispersion agree on the sign, and span 0.09 eV, or 7% of r²SCAN+rVV10's value. RPBE, without dispersion, has the same sign as r²SCAN+rVV10.", "zero_point_term_to_add_eV": {"r²SCAN+rVV10": -0.11}}, {"quantity": "reaction energy to the lowest product found", "definition": "The same equation's energy, to the lowest product of a separate search over sites and conformers, which a learned potential proposed and DFT relaxed. No path to that product was calculated. This case's series take this value. Its route or site, before it relaxed: at the grafted Al, with the molecule's hydrogen going straight to the Cl. In it Al159 is bonded to N162, N101, N133, N152 and Cl160; N162 is bonded to H164, H165 and Al159.", "eV": {"r²SCAN+rVV10": 0.93, "HSE06-D3(BJ)": 0.97, "rev-vdW-DF2": 0.88, "RPBE": 0.9, "ωB97M-V": 0.94}, "agreement": "The slab's 4 methods with dispersion agree on the sign, and span 0.09 eV, or 10% of r²SCAN+rVV10's value. RPBE, without dispersion, has the same sign as r²SCAN+rVV10."}, {"quantity": "reaction energy before anything leaves", "definition": "The energy of the path's end less that of the reactants apart. At the path's end the acid is a salt, with its proton on N142, 2.0 Å from the halide.", "eV": {"r²SCAN+rVV10": -0.14, "HSE06-D3(BJ)": -0.16, "rev-vdW-DF2": -0.11, "RPBE": 0.36, "ωB97M-V": 0.03}, "agreement": "The slab's 4 methods with dispersion lie on both sides of zero, and span 0.19 eV, or 136% of r²SCAN+rVV10's value. RPBE, without dispersion, has the opposite sign to r²SCAN+rVV10.", "zero_point_term_to_add_eV": {"r²SCAN+rVV10": 0.07}}, {"quantity": "desorption energy of what leaves", "definition": "The energy of the products apart less that of the path's end. It includes the surface's relaxation afterwards, and no barrier to it was searched for. At the path's end the acid is a salt, with its proton on N142, 2.0 Å from the halide.", "eV": {"HSE06-D3(BJ)": 1.44, "rev-vdW-DF2": 1.3, "RPBE": 0.86, "ωB97M-V": 1.24}, "zero_point_term_to_add_eV": {"r²SCAN+rVV10": -0.18}}], "rate_constants": {"about": "log₁₀ of rates in s⁻¹ over one saddle at one site, by harmonic transition-state theory. Each takes its method's energies, and r²SCAN+rVV10's quantum vibrations of the atoms that the zero-point terms cover, with those under 50 cm⁻¹ raised to that. The spread is that of the methods with dispersion. It isn't the whole error, since tunnelling, other paths, anharmonic motion and the other atoms' entropy are left out. None is given where a barrier is too low for the theory, or from a molecule that the method binds by under 3kT. They haven't been checked against measurements, and aren't rates of growth or etching.", "tables": [{"of": "From the gas over saddle 1. It's for a free site and an ideal gas at 1 Torr, and holds while adsorbed molecules mostly desorb again. None is given where they would mostly fill the site. The products lie above this saddle, so the whole step can be far slower.", "rates": [{"celsius": 100, "log10_per_second": {"r²SCAN+rVV10": -3.0, "HSE06-D3(BJ)": -3.3, "rev-vdW-DF2": -3.8, "RPBE": -9.8, "ωB97M-V": -3.3}, "spread_in_decades": 0.8}, {"celsius": 200, "log10_per_second": {"r²SCAN+rVV10": -1.8, "HSE06-D3(BJ)": -2.1, "rev-vdW-DF2": -2.5, "RPBE": -7.2, "ωB97M-V": -2.1}, "spread_in_decades": 0.7}, {"celsius": 300, "log10_per_second": {"r²SCAN+rVV10": -1.1, "HSE06-D3(BJ)": -1.2, "rev-vdW-DF2": -1.6, "RPBE": -5.5, "ωB97M-V": -1.3}, "spread_in_decades": 0.5}, {"celsius": 400, "log10_per_second": {"r²SCAN+rVV10": -0.5, "HSE06-D3(BJ)": -0.7, "rev-vdW-DF2": -1.0, "RPBE": -4.3, "ωB97M-V": -0.7}, "spread_in_decades": 0.5}]}, {"of": "From intermediate 3 over saddle 3. In RPBE another saddle or minimum gives a larger rise, so there the step is probably slower. The products lie above this saddle, so the whole step can be far slower.", "rates": [{"celsius": 100, "log10_per_second": {"r²SCAN+rVV10": 1.8, "HSE06-D3(BJ)": 1.9, "rev-vdW-DF2": 2.0, "RPBE": null, "ωB97M-V": 2.0}, "spread_in_decades": 0.2}, {"celsius": 200, "log10_per_second": {"r²SCAN+rVV10": 4.1, "HSE06-D3(BJ)": 4.2, "rev-vdW-DF2": 4.3, "RPBE": null, "ωB97M-V": 4.2}, "spread_in_decades": 0.2}, {"celsius": 300, "log10_per_second": {"r²SCAN+rVV10": 5.7, "HSE06-D3(BJ)": 5.7, "rev-vdW-DF2": 5.7, "RPBE": null, "ωB97M-V": 5.7}, "spread_in_decades": 0.0}, {"celsius": 400, "log10_per_second": {"r²SCAN+rVV10": 6.7, "HSE06-D3(BJ)": 6.8, "rev-vdW-DF2": 6.8, "RPBE": null, "ωB97M-V": 6.8}, "spread_in_decades": 0.1}]}, {"of": "Backwards from intermediate 3 over saddle 1.", "rates": [{"celsius": 100, "log10_per_second": {"rev-vdW-DF2": 1.2, "RPBE": 0.7, "ωB97M-V": 2.3}, "spread_in_decades": 1.1}, {"celsius": 200, "log10_per_second": {"r²SCAN+rVV10": 3.9, "HSE06-D3(BJ)": 3.9, "rev-vdW-DF2": 3.8, "RPBE": 3.3, "ωB97M-V": 4.6}, "spread_in_decades": 0.8}, {"celsius": 300, "log10_per_second": {"r²SCAN+rVV10": 5.6, "HSE06-D3(BJ)": 5.6, "rev-vdW-DF2": 5.4, "RPBE": 5.1, "ωB97M-V": 6.2}, "spread_in_decades": 0.8}, {"celsius": 400, "log10_per_second": {"r²SCAN+rVV10": 6.7, "HSE06-D3(BJ)": 6.7, "rev-vdW-DF2": 6.6, "RPBE": 6.3, "ωB97M-V": 7.2}, "spread_in_decades": 0.6}]}]}, "notes": ["Where two minima follow each other on the path, the saddle between them wasn't located. They can differ in conformation or in bonding."], "states": {"about": "All of these are r²SCAN+rVV10's, unless a key names another method. An atom's number is its place in the cell, and a bonded neighbour is any atom within about 1.3 times the sum of the covalent radii, which at a saddle can be a mere contact. Energies count from the surface before the step, with any arriving gas far away. An imaginary wavenumber is from DFT's curvature along a direction that the optimiser's model gave, so its size is a lower limit. Stiff vibrations are the harmonic ones above 1300 cm⁻¹, of the atoms around the reacting bonds alone. A slab's gap and edges are those of the whole thin slab at its k-points, surface states and underside included, so they aren't the material's own. Where a molecule has no bound empty level, its LUMO is a state of its box. The dipole is the whole cell's, and is positive where its positive end is on top.", "in_order": [{"state": "the surface before the step", "is": "a minimum", "lengths_Å": {"Al159–Cl160": 2.2}, "bonded_neighbours_Å": {"N142": "H148 1.01, H146 1.01, Si89 1.73", "Al159": "N101 1.85, N152 2.15, N133 2.18, Cl161 2.20, Cl160 2.20", "Cl160": "Al159 2.20"}, "bader_charges_e": {"N142": -1.59, "Al159": 2.51, "Cl160": -0.85}, "gap_eV": {"r²SCAN+rVV10": 4.12, "HSE06-D3(BJ)": 4.69}, "band_edges_from_the_vacuum_eV": {"r²SCAN+rVV10": {"highest_filled": -5.14, "lowest_empty": -1.03}, "HSE06-D3(BJ)": {"highest_filled": -5.74, "lowest_empty": -1.06}}, "dipole_e_Å": 0.02}, {"state": "the arriving gas", "is": "a molecule of NH₃", "lengths_Å": {"N162–H163": 1.01}, "stiff_vibrations_per_cm": [1669, 1671, 3472, 3592, 3593], "bonded_neighbours_Å": {"N162": "H164 1.01, H163 1.01, H165 1.01", "H163": "N162 1.01"}, "bader_charges_e": {"N162": -1.05, "H163": 0.35}, "homo_lumo_gap_eV": {"r²SCAN+rVV10": 6.23, "HSE06-D3(BJ)": 6.76}}, {"state": "the adsorbed complex", "is": "a minimum off the path, the lowest that was found with the gas whole, which may lie at another site", "energy_eV": -0.44, "lengths_Å": {"N162–H163": 1.01, "N162–H155": 2.07, "H163–Cl161": 2.91}, "bonded_neighbours_Å": {"H155": "N152 1.03", "Cl161": "Al159 2.20", "N162": "H164 1.01, H163 1.01, H165 1.02", "H163": "N162 1.01"}, "bader_charges_e": {"H155": 0.44, "Cl161": -0.83, "N162": -1.09, "H163": 0.37, "sum over the atoms from the gas": 0.02}, "gap_eV": {"r²SCAN+rVV10": 3.98, "HSE06-D3(BJ)": 4.5}, "dipole_e_Å": 0.31}, {"state": "the path's start", "is": "a minimum", "energy_eV": -0.4, "lengths_Å": {"Al159–N162": 4.06, "N162–H163": 1.01, "Al159–Cl160": 2.21, "H163–Cl160": 2.63, "H163–N142": 4.45}}, {"state": "saddle 1", "is": "a saddle", "energy_eV": 0.33, "lengths_Å": {"Al159–N162": 2.66, "N162–H163": 1.01, "Al159–Cl160": 2.24, "H163–Cl160": 2.48, "H163–N142": 2.6}, "angles_deg": {"H163–N162–Al159": 95, "Cl160–Al159–N162": 73}, "imaginary_wavenumber_per_cm": 179, "bonded_neighbours_Å": {"N142": "H148 1.01, H146 1.01, Si89 1.73", "Al159": "N101 1.84, N152 1.97, Cl161 2.23, Cl160 2.24", "Cl160": "Al159 2.24", "N162": "H163 1.01, H164 1.02, H165 1.03", "H163": "N162 1.01"}, "bader_charges_e": {"N142": -1.6, "Al159": 2.5, "Cl160": -0.83, "N162": -1.18, "H163": 0.39}, "gap_eV": {"r²SCAN+rVV10": 3.91, "HSE06-D3(BJ)": 4.45}, "dipole_e_Å": 0.24, "other_bonds_since_the_reactants": "N133–Al159 parted"}, {"state": "intermediate 1", "is": "a minimum", "energy_eV": 0.13, "lengths_Å": {"Al159–N162": 2.08, "N162–H163": 1.01, "Al159–Cl160": 2.31, "H163–Cl160": 2.5, "H163–N142": 2.44}, "other_bonds_since_the_reactants": "N133–Al159 parted"}, {"state": "intermediate 2", "is": "a minimum", "energy_eV": 0.16, "lengths_Å": {"Al159–N162": 2.04, "N162–H163": 1.03, "Al159–Cl160": 2.39, "H163–Cl160": 3.77, "H163–N142": 3.08}, "other_bonds_since_the_reactants": "N133–Al159 parted"}, {"state": "saddle 2", "is": "a saddle", "energy_eV": 0.26, "lengths_Å": {"Al159–N162": 1.98, "N162–H163": 1.03, "Al159–Cl160": 2.97, "H163–Cl160": 3.77, "H163–N142": 2.87}, "angles_deg": {"H163–N162–Al159": 116, "Cl160–Al159–N162": 71}, "imaginary_wavenumber_per_cm": 72, "bonded_neighbours_Å": {"N142": "H148 1.01, H146 1.02, Si89 1.72", "Al159": "N101 1.84, N152 1.94, N162 1.98, Cl161 2.19", "Cl160": "none", "N162": "H165 1.02, H163 1.03, H164 1.03, Al159 1.98", "H163": "N162 1.03"}, "bader_charges_e": {"N142": -1.64, "Al159": 2.5, "Cl160": -0.8, "N162": -1.31, "H163": 0.44}, "gap_eV": {"r²SCAN+rVV10": 3.9, "HSE06-D3(BJ)": 4.45}, "dipole_e_Å": -0.03, "other_bonds_since_the_reactants": "N133–Al159 parted"}, {"state": "intermediate 3", "is": "a minimum", "energy_eV": -0.54, "lengths_Å": {"Al159–N162": 1.96, "N162–H163": 1.02, "Al159–Cl160": 4.04, "H163–Cl160": 3.42, "H163–N142": 2.28}, "bonded_neighbours_Å": {"N142": "H148 1.01, H146 1.01, Si89 1.72", "Al159": "N101 1.84, N162 1.96, N133 2.11, N152 2.18, Cl161 2.21", "Cl160": "none", "N162": "H165 1.02, H163 1.02, H164 1.06, Al159 1.96", "H163": "N162 1.02"}, "bader_charges_e": {"N142": -1.61, "Al159": 2.52, "Cl160": -0.79, "N162": -1.34, "H163": 0.41}, "gap_eV": {"r²SCAN+rVV10": 4.07, "HSE06-D3(BJ)": 4.66}, "dipole_e_Å": -0.21}, {"state": "saddle 3", "is": "a saddle", "energy_eV": 0.28, "lengths_Å": {"Al159–N162": 1.83, "N162–H163": 2.09, "Al159–Cl160": 3.98, "H163–Cl160": 2.56, "H163–N142": 1.03}, "angles_deg": {"H163–N162–Al159": 100, "Cl160–Al159–N162": 51}, "imaginary_wavenumber_per_cm": 305, "bonded_neighbours_Å": {"N142": "H148 1.02, H146 1.02, H163 1.03, Si89 1.84", "Al159": "N162 1.83, N101 1.88, N133 2.17, N152 2.20, Cl161 2.21", "Cl160": "none", "N162": "H165 1.01, H164 1.02, Al159 1.83", "H163": "N142 1.03"}, "bader_charges_e": {"N142": -1.41, "Al159": 2.51, "Cl160": -0.81, "N162": -1.56, "H163": 0.5}, "gap_eV": {"r²SCAN+rVV10": 4.24, "HSE06-D3(BJ)": 4.89}, "dipole_e_Å": -0.63}, {"state": "the path's end", "is": "a minimum", "energy_eV": -0.14, "lengths_Å": {"Al159–N162": 1.85, "N162–H163": 3.02, "Al159–Cl160": 5.27, "H163–Cl160": 2.0, "H163–N142": 1.05}, "bonded_neighbours_Å": {"N142": "H146 1.03, H163 1.05, H148 1.07, Si89 1.79", "Al159": "N162 1.85, N101 1.86, N152 2.18, N133 2.18, Cl161 2.20", "Cl160": "none", "N162": "H165 1.01, H164 1.02, Al159 1.85", "H163": "N142 1.05"}, "bader_charges_e": {"N142": -1.57, "Al159": 2.52, "Cl160": -0.8, "N162": -1.49, "H163": 0.48}, "gap_eV": {"r²SCAN+rVV10": 4.31, "HSE06-D3(BJ)": 4.92}, "dipole_e_Å": -0.38}, {"state": "the surface after the step", "is": "a minimum", "lengths_Å": {"Al159–N162": 1.85}, "bonded_neighbours_Å": {"N142": "H146 1.01, H148 1.02, Si89 1.72", "Al159": "N162 1.85, N101 1.86, N152 2.19, N133 2.19, Cl161 2.22", "N162": "H164 1.01, H165 1.01, Al159 1.85"}, "bader_charges_e": {"N142": -1.63, "Al159": 2.52, "N162": -1.48}, "gap_eV": {"r²SCAN+rVV10": 3.95, "HSE06-D3(BJ)": 4.49}, "band_edges_from_the_vacuum_eV": {"r²SCAN+rVV10": {"highest_filled": -4.76, "lowest_empty": -0.82}, "HSE06-D3(BJ)": {"highest_filled": -5.36, "lowest_empty": -0.87}}, "dipole_e_Å": 0.33}, {"state": "the leaving gas", "is": "a molecule of HCl", "lengths_Å": {"H163–Cl160": 1.28}, "stiff_vibrations_per_cm": [2973], "bonded_neighbours_Å": {"Cl160": "H163 1.28", "H163": "Cl160 1.28"}, "bader_charges_e": {"Cl160": -0.29, "H163": 0.29}, "homo_lumo_gap_eV": {"r²SCAN+rVV10": 7.77, "HSE06-D3(BJ)": 8.29}}]}, "structures": {"about": "Positions in Å of the reacting groups and the atoms that hold them, with the vacuum along +z. The slab is periodic in its plane, so two bonded atoms may be printed a cell apart. The minima and saddles are r²SCAN+rVV10's.", "the path's start": "Si89 10.50 0.27 12.99; N101 11.16 -1.30 12.98; N133 8.90 -2.34 14.41; N142 10.89 1.30 14.32; H146 10.48 0.96 15.19; H148 11.87 1.46 14.47; N152 13.21 -2.40 14.48; Al159 11.13 -2.19 14.59; Cl160 10.94 -1.00 16.45; Cl161 11.04 -4.16 15.60; N162 14.21 -0.57 16.68; H163 13.43 -0.82 17.29; H164 15.05 -0.57 17.24; H165 14.05 0.39 16.39", "saddle 1": "Si89 10.48 0.24 13.02; N101 11.24 -1.31 13.09; N133 8.44 -2.45 14.46; N142 10.83 1.30 14.34; H146 10.42 1.01 15.21; H148 11.79 1.58 14.44; N152 13.50 -2.38 14.55; Al159 11.63 -1.85 14.81; Cl160 10.40 -1.02 16.50; Cl161 11.21 -3.93 15.51; N162 13.10 0.00 16.01; H163 12.31 0.55 16.34; H164 13.56 -0.32 16.86; H165 13.76 0.64 15.53", "saddle 2": "Si89 10.48 0.25 13.01; N101 11.23 -1.30 13.08; N133 8.50 -2.45 14.44; N142 10.84 1.29 14.33; H146 10.37 1.05 15.20; H148 11.77 1.64 14.44; N152 13.31 -2.71 14.35; Al159 11.64 -1.82 14.80; Cl160 9.71 -0.48 16.62; Cl161 11.08 -3.52 16.06; N162 12.61 -0.50 15.92; H163 13.23 0.14 15.42; H164 11.87 0.02 16.40; H165 13.15 -0.96 16.65", "saddle 3": "Si89 10.44 0.21 12.90; N101 11.16 -1.30 12.98; N133 8.91 -2.21 14.49; N142 10.88 1.22 14.38; H146 10.40 2.11 14.29; H148 11.89 1.39 14.42; N152 13.24 -2.37 14.44; Al159 11.07 -2.14 14.66; Cl160 8.52 0.16 16.67; Cl161 11.02 -4.16 15.56; N162 11.39 -1.00 16.04; H163 10.58 0.75 15.25; H164 10.58 -0.72 16.60; H165 12.06 -1.35 16.72", "the path's end": "Si89 10.47 0.22 12.94; N101 11.13 -1.34 12.97; N133 8.87 -2.33 14.43; N142 11.11 1.09 14.37; H146 11.96 1.60 14.10; H148 11.36 0.35 15.11; N152 13.21 -2.36 14.46; Al159 11.04 -2.20 14.62; Cl160 9.15 2.45 16.23; Cl161 11.04 -4.14 15.66; N162 11.14 -1.00 16.03; H163 10.44 1.71 14.90; H164 10.32 -0.57 16.43; H165 11.68 -1.32 16.82"}, "notes_on_the_results": {"doubts": ["The barrier counts from intermediate 3, in which a bond has already changed, and which lies 0.10 eV below the whole adsorbed gas."]}, "run_times": ["search for the lowest product with the learned potential PET-MAD and D3(BJ), 2 runs (163 to 165 atoms): 838 to 866 s each on 16 vCPUs (AMD EPYC).", "first guesses at the step's saddles with the learned potential PET-MAD and D3(BJ), 2 runs (163 to 165 atoms): 649 to 937 s each on 16 vCPUs (AMD EPYC).", "relaxations with a learned potential, and not DFT, 3 runs (161 to 165 atoms): 29 to 37 s each on one shared H100.", "checks of the proposed structures with the learned potential PET-MAD and D3(BJ), 3 runs (163 to 165 atoms): 40 to 258 s each on 8 vCPUs (AMD EPYC, Intel Xeon).", "r²SCAN+rVV10 relaxation in our DFT code, with the learned potential PET-MAD choosing the steps, 15 runs (159 to 165 atoms): 32 to 99 s each on 16 vCPUs (AMD EPYC).", "r²SCAN+rVV10 single point in our DFT code, with a search for lower electronic states, 23 runs (159 to 165 atoms): 38 to 97 s each on 16 vCPUs (AMD EPYC).", "r²SCAN+rVV10 relaxation of a molecule in our DFT code, with the learned potential PET-MAD choosing the steps, 3 runs (2 to 4 atoms): 14 to 28 s each on 8 vCPUs (AMD EPYC, Intel Xeon).", "r²SCAN+rVV10 single point of a molecule in our DFT code, with a search for lower electronic states, 3 runs (2 to 4 atoms): 14 to 23 s each on 8 vCPUs (AMD EPYC).", "search for the step's paths with the learned potential PET-MAD and D3(BJ) (165 atoms): 14,457 s on 16 vCPUs (AMD EPYC).", "searches for saddles and their ends with a learned potential, and not DFT, 3 runs (165 atoms): 35 to 297 s each on one shared H100.", "turning groups about their bonds, with no energies: 4 s on 4 vCPUs (AMD EPYC).", "r²SCAN+rVV10 search for saddles and their ends in our DFT code, with the learned potential PET-MAD choosing the steps (165 atoms): 2,284 s on 16 vCPUs (AMD EPYC).", "rev-vdW-DF2 single point in our DFT code, with a search for lower electronic states, 2 runs (161 to 163 atoms): 60 to 69 s each on 16 vCPUs (AMD EPYC, Intel Xeon).", "RPBE single point in our DFT code, with a search for lower electronic states, 2 runs (161 to 163 atoms): 38 to 40 s each on 16 vCPUs (AMD EPYC, Intel Xeon).", "HSE06-D3(BJ) single point in our DFT code, with a search for lower electronic states, 2 runs (161 to 163 atoms): 24 s each on one H200.", "ωB97M-V single point in our DFT code, with a search for lower electronic states, 2 runs (161 to 163 atoms): 22 to 29 s each on one H200.", "rev-vdW-DF2 single point of a molecule in our DFT code, with a search for lower electronic states, 2 runs (2 to 4 atoms): 11 to 17 s each on 8 vCPUs (AMD EPYC).", "RPBE single point of a molecule in our DFT code, with a search for lower electronic states, 2 runs (2 to 4 atoms): 7 to 12 s each on 8 vCPUs (AMD EPYC).", "HSE06-D3(BJ) single point of a molecule in our DFT code, with a search for lower electronic states, 2 runs (2 to 4 atoms): 14 to 15 s each on 8 vCPUs (AMD EPYC, Intel Xeon).", "ωB97M-V single point of a molecule in our DFT code, with a search for lower electronic states, 2 runs (2 to 4 atoms): 38 to 42 s each on 8 vCPUs (AMD EPYC).", "rev-vdW-DF2 single points on 7 structures in our DFT code, with a search for lower electronic states (165 atoms): 411 s on 16 vCPUs (AMD EPYC).", "RPBE single points on 7 structures in our DFT code, with a search for lower electronic states (165 atoms): 259 s on 16 vCPUs (AMD EPYC).", "HSE06-D3(BJ) single points on 7 structures in our DFT code, with a search for lower electronic states (165 atoms): 85 s on one H200.", "ωB97M-V single points on 7 structures in our DFT code, with a search for lower electronic states (165 atoms): 197 s on one H200.", "r²SCAN+rVV10 force constants by finite differences in our DFT code, 8 runs (161 to 165 atoms): 760 to 2,242 s each on 16 vCPUs (AMD EPYC, Intel Xeon).", "r²SCAN+rVV10 force constants by finite differences in our DFT code, 2 runs (2 to 4 atoms): 28 to 47 s each on 8 vCPUs (AMD EPYC, Intel Xeon)."]}